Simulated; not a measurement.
{"formula": "MgTe0.5Se0.5", "space_group": "P6_3mc", "property": "random alloy", "of": {"alloy": "MgTe1-xSex", "x": 0.5}, "method": {"name": "r²SCAN+rVV10 on a special quasirandom cell of 96 atoms, at 0 K and without the entropy of mixing; the gap is HSE06's without spin–orbit coupling, self-consistent on one k-point, plus what a dense mesh adds in the end members, and with degenerate band edges averaged", "program": "The DFT code, and icet 4.0 for the arrangement", "known_error": "In our tests on 14 alloys of tetrahedral semiconductors, the gap (with spin–orbit coupling, where that was calculated) was on average 0.2 eV narrower than the measured one (mostly at low temperature); outside the nitrides the bowing was on average 0.1 eV off, and usually too small; and six alloys' interaction parameters lay on average 0.03 eV from those fitted to phase diagrams, usually above."}, "notes": ["The distances are means over each shared site's 4 nearest atoms.", "The formation energy is relative to hcp Mg, trigonal Se and trigonal Te."], "values": {"band_gap_eV": 3.08, "band_gap_with_spin_orbit_eV": 2.91, "gap_type": "direct", "valence_top_at": "Γ", "conduction_bottom_at": "Γ", "bowing_at_this_x_eV": 1.8, "bowing_with_spin_orbit_eV": 1.74, "end_members_gaps_in_this_structure_eV": {"MgTe": 3.38, "MgSe": 3.68}, "mixing_energy_meV_per_atom": 15.4, "interaction_parameter_eV_per_shared_site": 0.123, "formation_energy_eV_per_atom": -1.227, "density_g_per_cm3": 3.59, "volume_Å3_per_atom": 29.51, "volume_above_vegards_law_percent": -0.3, "mean_nearest_neighbour_distances_Å": {"Mg–Te": 2.77, "Mg–Se": 2.59}}, "structure": {"cell": {"a": 4.38, "c": 7.105}, "sites": [["Mg", "2b", "1/3", "2/3", 0], [{"Te": 0.5, "Se": 0.5}, "2b", "1/3", "2/3", 0.3774]], "relaxed_in": "r²SCAN+rVV10", "starting_structure": "one between the relaxed MgTe and MgSe, both begun in the structure of MgTe, which is a measured one from the Crystallography Open Database"}, "ground_state": {"method": "r²SCAN+rVV10", "program": "dft", "energy_above_hull_meV_per_atom": 25}, "notes_on_the_results": {"notes": ["The gap with spin–orbit coupling is HSE06's, less the 0.17 eV that the coupling takes from r²SCAN+rVV10's gap in this cell.", "Among measured and predicted phases the hull is of MgSe (Fm-3m) and MgTe (P6_3mc), and lies 10 meV per atom below the end members in this structure, from which the mixing energy is taken.", "The structure is the supercell's average, in MgTe's symmetry, and the atoms lie up to 0.28 Å from its sites. A learned potential took the relaxation's first steps, and DFT finished it.", "Another structure of this formula, one from Alexandria in space group I-42d, lies 2 meV per atom below the crystal, which counts as a tie, and has nearly the same volume."]}, "run_times": {"this_property": ["r²SCAN+rVV10 single point, 3 runs (4 atoms): from 4 s (75 k-points) to 5 s (320 k-points) on 4 vCPUs (Intel Xeon 6975P-C), summing to 14 s.", "r²SCAN+rVV10 relaxation (4 atoms, 75 k-points, 4 steps): 7 s on 4 vCPUs (AMD EPYC 9R45).", "r²SCAN+rVV10 single point with band energies, 2 runs (4 atoms, 75 k-points): 4 s (bands at 3 k-points) and 14 s (bands at 60 k-points) on 4 vCPUs (Intel Xeon).", "r²SCAN+rVV10+SOC single point with band energies (4 atoms, 75 k-points, bands at 9 k-points): 8 s on 4 vCPUs (Intel Xeon 6975P-C).", "r²SCAN+rVV10+SOC single point with band energies (4 atoms, 75 k-points, with a search for the band edges over many further k-points): 5 s on 16 vCPUs (AMD EPYC).", "The learned potential PET-MAD, first guess at the structure, which DFT may not use (4 atoms): 12 s on 4 vCPUs (Intel Xeon).", "r²SCAN+rVV10 single point, 4 runs (4 atoms): from 5 s (486 k-points) to 7 s (144 k-points, spin-polarised) on 4 vCPUs (AMD EPYC), summing to 23 s.", "r²SCAN+rVV10 relaxation (4 atoms, 144 k-points, 4 steps): 7 s on 4 vCPUs (AMD EPYC).", "r²SCAN+rVV10 relaxation (96 atoms, 2×2×2 k-mesh, 4 steps): 2.3 min on 16 vCPUs (AMD EPYC).", "r²SCAN+rVV10 single point with band energies, 4 runs (4 atoms): from 4 s (24 k-points, bands at 4 k-points) to 7 s (144 k-points, bands at 64 k-points) on 4 vCPUs (AMD EPYC), summing to 20 s.", "r²SCAN+rVV10 single point with band energies (96 atoms, 1 k-point, bands at 1 k-point): 31 s on 16 vCPUs (AMD EPYC).", "The learned potential PET-MAD, relaxations of the shaken end members, with the choice of their supercell (96 atoms): 48 s on 4 vCPUs (Intel Xeon).", "HSE06 single point with band energies (4 atoms, 48 k-points, bands at 4 k-points): 11 s on 16 vCPUs (AMD EPYC).", "HSE06 single point with band energies, 3 runs (4 atoms, bands at 4 k-points): from 12 s (75 k-points) to 17 s (24 k-points) on 16 vCPUs (AMD EPYC), summing to 45 s.", "icet and the learned potential PET-MAD, search for a special quasirandom structure, and its relaxation to start DFT from (96 atoms): 60 s on 4 vCPUs (AMD EPYC).", "r²SCAN+rVV10+SOC single point with band energies, 2 runs (4 atoms, 24 k-points, bands at 4 k-points): 8 to 12 s each on 4 vCPUs (AMD EPYC).", "r²SCAN+rVV10+SOC single point with band energies (96 atoms, 1 k-point, bands at 1 k-point): 2.3 min on 16 vCPUs (AMD EPYC).", "HSE06 single point with unfolded bands (96 atoms, 1 k-point, bands at 1 k-point): 12 min on 32 vCPUs (AMD EPYC).", "Together these used 8.3 vCPU-hours.", "Of these, the runs added for a random alloy's supercell (methods run: r²SCAN+rVV10, a learned potential, HSE06, r²SCAN+rVV10+SOC) used 8.2 vCPU-hours.", "A calculation may also rest on runs that weren't added for it.", "Its runs, timed or not, include those on its pure end members."]}}